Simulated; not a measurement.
{"formula": "MgCrPt6", "space_group": "P4/mmm", "property": "Bader charges", "method": {"name": "r²SCAN, with Bader's analysis of the density", "program": "our DFT code", "known_error": "In our tests on over 100 crystals, our DFT code's and VASP's mean charges of an element differed by 0.01 e in the median, and by about 0.3 e at most, in perchlorates, where our DFT code's match a calculation with all the electrons."}, "notes": ["Sites are numbered by element in the order of the structure's list, and are given only where an element's atoms differ by 0.05 e or more.", "A Bader charge is not an oxidation state: in a salt it's usually smaller, and in an alloy it also counts how the atoms share the space.", "Our own script averages the atoms' charges, and gives any maximum of the density on a bond between two like atoms of a non-metal or metalloid to those atoms.", "Electrons between the atoms, as in an electride, count as an atom's unless the density has a maximum there.", "The values leave out spin–orbit coupling.", "The remaining notes are on the crystal's structure and ground state.", "r²SCAN can give a metal moments that are too large, or that the real one lacks, and can choose the wrong order."], "structure": {"cell": {"a": 3.908, "c": 7.845}, "sites": [["Mg", "1a", 0, 0, 0], ["Cr", "1b", 0, 0, 0.5], ["Pt", "1c", 0.5, 0.5, 0], ["Pt", "1d", 0.5, 0.5, 0.5], ["Pt", "4i", 0, 0.5, 0.254]], "relaxed_in": "r²SCAN", "starting_structure": "a calculated one from the Open Quantum Materials Database"}, "values": {"mean_charges_e": {"Mg": 1.66, "Cr": 1.2, "Pt": -0.48}, "charges_of_unlike_sites_e": {"Pt1": -0.58, "Pt2": -0.38, "Pt3": -0.47}, "mean_basin_volumes_Å3": {"Mg": 4.9, "Cr": 9.4, "Pt": 17.6}}, "ground_state": {"method": "r²SCAN", "program": "our DFT code", "energy_above_hull_meV_per_atom": 0, "magnetic_order": "antiferromagnetic"}, "run_times": {"this_property": ["Our DFT code, r²SCAN single point with Bader charges (16 atoms, 392 k-points, spin-polarised): 37 s on 16 vCPUs (AMD EPYC)."]}}